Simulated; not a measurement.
{"formula": "C2H8N2O3Pt", "space_group": "P2_12_12_1", "property": "Bader charges", "method": {"name": "r²SCAN+rVV10, with Bader's analysis of the density", "program": "our DFT code", "known_error": "In our tests on over 100 crystals, our DFT code's and VASP's mean charges of an element differed by 0.01 e in the median, and by about 0.3 e at most, in perchlorates, where our DFT code's match a calculation with all the electrons."}, "notes": ["Sites are numbered by element in the order of the structure's list, and are given only where an element's atoms differ by 0.05 e or more.", "A Bader charge is not an oxidation state: in a salt it's usually smaller, and in an alloy it also counts how the atoms share the space.", "Our own script averages the atoms' charges, and gives any maximum of the density on a bond between two like atoms of a non-metal or metalloid to those atoms.", "The values leave out spin–orbit coupling.", "The remaining notes are on the crystal's structure and ground state.", "In a crystal of molecules, the gap in r²SCAN+rVV10 was typically 35 to 45% narrower than by G₀W₀ in our tests.", "With spin–orbit coupling a gap in r²SCAN+rVV10 is usually too narrow, so it needn't be nearer the real one than the gap without."], "structure": {"cell": {"a": 5.545, "b": 7.076, "c": 14.011}, "sites": [["N", "4a", 0.0383, 0.0304, 0.1789], ["N", "4a", 0.0677, 0.8482, 0.789], ["H", "4a", 0.0808, 0.1634, 0.1535], ["H", "4a", 0.0696, 0.4422, 0.6954], ["H", "4a", 0.0405, 0.729, 0.8292], ["H", "4a", 0.0541, 0.8103, 0.719], ["H", "4a", 0.1376, 0.5026, 0.3384], ["H", "4a", 0.1112, 0.4483, 0.5323], ["H", "4a", 0.1455, 0.9368, 0.1433], ["H", "4a", 0.1811, 0.6864, 0.5082], ["Pt", "4a", 0.1068, 0.0349, 0.3209], ["C", "4a", 0.031, 0.506, 0.9877], ["C", "4a", 0.2502, 0.4419, 0.0429], ["O", "4a", 0.0363, 0.5126, 0.899], ["O", "4a", 0.1577, 0.0528, 0.4641], ["O", "4a", 0.2056, 0.4084, 0.1403]], "relaxed_in": "r²SCAN+rVV10", "starting_structure": "a measured one from the Crystallography Open Database"}, "values": {"mean_charges_e": {"N": -1.12, "H": 0.36, "Pt": 0.77, "C": 1.1, "O": -1.19}, "charges_of_unlike_sites_e": {"H1": 0.47, "H2": 0.48, "H3": 0.47, "H4": 0.44, "H5": 0.46, "H6": 0.06, "H7": 0.43, "H8": 0.04, "C1": 1.67, "C2": 0.53, "O1": -1.29, "O2": -1.17, "O3": -1.11}, "mean_basin_volumes_Å3": {"N": 13.4, "H": 3.8, "Pt": 23.6, "C": 6.3, "O": 14.8}}, "ground_state": {"method": "r²SCAN+rVV10", "program": "our DFT code", "energy_above_hull_meV_per_atom": 135, "magnetic_order": "none"}, "run_times": {"this_property": ["Our DFT code, r²SCAN+rVV10 single point with Bader charges (64 atoms, 80 k-points): 34 s on 16 vCPUs (Intel Xeon)."]}}